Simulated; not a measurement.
{"formula": "LaC2IO6", "space_group": "C2/c", "property": "electric field gradients and quadrupole couplings", "method": {"name": "r²SCAN", "program": "dft", "known_error": "In our tests on 74 crystals, 83 quadrupole couplings of various elements lay typically 10% from the measured ones, and within 25% four times in five, though small ones can be far off."}, "notes": ["The gradients are for atoms at rest. Vzz is the tensor's principal value of largest size. A coupling is the size of eQVzz/h, for the isotope's tabulated quadrupole moment Q (Stone, IAEA, INDC(NDS)-0833, 2021). A site's number counts its element's sites in the structure's order.", "Spin–orbit coupling is left out, which can move the gradients at and beside I. In our tests it moved some heavy elements' by next to nothing, and Bi's in Bi₂Se₃ by over half.", "The remaining notes are on the crystal's structure and ground state.", "The gap in r²SCAN is typically 20 to 30% too narrow, by our tests.", "With spin–orbit coupling a gap in r²SCAN is usually too narrow, so it needn't be nearer the real one than the gap without."], "caution": "Some of these results are doubtful; see the notes after them.", "values": {"sites": {"La": {"Vzz_1e21_V_per_m2": -12.9, "asymmetry": 0.02, "isotope": "139La", "quadrupole_coupling_size_MHz": 64.3, "highest_NQR_line_MHz": 13.8}, "C": {"Vzz_1e21_V_per_m2": 2.68, "asymmetry": 0.37}, "I": {"Vzz_1e21_V_per_m2": 208, "asymmetry": 0.0, "Vzz_axis": "towards a neighbouring O", "isotope": "127I", "quadrupole_coupling_size_MHz": 3455, "highest_NQR_line_MHz": 1037}, "O1": {"Vzz_1e21_V_per_m2": 12.1, "asymmetry": 0.57, "isotope": "17O", "quadrupole_coupling_size_MHz": 7.47, "highest_NQR_line_MHz": 2.12}, "O2": {"Vzz_1e21_V_per_m2": -12.1, "asymmetry": 0.92, "isotope": "17O", "quadrupole_coupling_size_MHz": 7.49, "highest_NQR_line_MHz": 2.01}, "O3": {"Vzz_1e21_V_per_m2": 12.3, "asymmetry": 0.43, "isotope": "17O", "quadrupole_coupling_size_MHz": 7.62, "highest_NQR_line_MHz": 2.21}}}, "structure": {"cell": {"a": 9.714, "b": 9.405, "c": 7.98, "beta": 123.68}, "sites": [["La", "4e", 0, 0.074, 0.25], ["C", "8f", 0.2429, 0.3588, 0.2203], ["I", "4e", 0, 0.6038, 0.25], ["O", "8f", 0.1331, 0.0873, 0.6171], ["O", "8f", 0.1503, 0.2653, 0.2163], ["O", "8f", 0.2272, 0.4124, 0.0578]], "relaxed_in": "r²SCAN", "starting_structure": "a calculated one from the Alexandria database"}, "ground_state": {"method": "r²SCAN", "program": "dft", "energy_above_hull_meV_per_atom": 51, "magnetic_order": "none"}, "notes_on_the_results": {"notes": ["By Löwdin's projections, I's p orbital along the axis of Vzz holds 0.66 electrons, and the two across it 1.96 each on average. These counts move charge from anions to cations, so they compare only between sites with like neighbours, and to about 0.03 electron. In our tests such counts followed large changes of a gradient, but not always those of about 10%.", "Where the asymmetry is near 1, Vzz's sign and axis say little."]}, "run_times": {"this_property": ["r²SCAN single point with electric field gradients (20 atoms, 128 k-points): 17 s on 16 vCPUs (Intel Xeon).", "r²SCAN single point (20 atoms, 128 k-points): 18 s on 16 vCPUs (Intel Xeon).", "Together these used 9.3 vCPU-minutes."]}}